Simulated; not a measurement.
{"formula": "Sr3IrGe3", "space_group": "Cmcm", "property": "optical response and colour of a metal", "method": {"name": "r²SCAN", "program": "dft", "known_error": "In our tests on 21 metals, its reflectance near 633 nm missed the measured one by 4 percentage points in the median, but by 19 to 28 in copper, TiN and AuAl₂, and in an earlier test by 38 in VN."}, "notes": ["The spectrum is that of independent particles, without local fields or spin–orbit coupling. The free electrons' damping isn't calculated, but taken as 0.1 eV. The transitions between bands are smeared by 0.1 eV, and their lifetimes, which would smooth peaks and dips, are left out.", "A reflectance is a flat surface's at normal incidence, and the colour is that of its mirror reflection in daylight. They and ε are means over polarisations. The film is free-standing and has that mean ε, and the sunlight is AM1.5G. The sphere is far smaller than the wavelength, and a value for a range is a mean over photon energy. The dip is the lowest clear local minimum from 390 to 750 nm, and its place is only rough.", "The lowest plasmon is taken as the first energy at which ε₁ rises through zero with an ε₂ under 2, or under 5 if that zero is sharp. The strongest peak of energy loss can lie far higher. Over 8 eV ε₁ often grazes zero, so the plasmon can be many eV wide, and another zero could have counted. Its energy hasn't been tested against measurement."], "structure": {"cell": {"a": 4.356, "b": 11.321, "c": 14.09}, "sites": [["Sr", "4c", 0, 0.0125, 0.25], ["Sr", "8f", 0, 0.2712, 0.6014], ["Ir", "4a", 0, 0, 0], ["Ge", "4c", 0, 0.3088, 0.25], ["Ge", "8f", 0, 0.4411, 0.0859]], "relaxed_in": "r²SCAN", "starting_structure": "a calculated one from the Alexandria database"}, "values": {"unscreened_plasma_energy_of_free_electrons_eV": 2.58, "least_unscreened_plasma_energy_over_polarisations_eV": 1.2, "polarisation_of_plasmon_and_onset": "along a", "lowest_plasmon_eV": 13.27, "interband_onset_eV": null, "reflectance_percent": {"450 nm": 41, "550 nm": 45, "633 nm": 45, "650 nm": 44}, "permittivity_at_633_nm": {"ε1": 5.2, "ε2": 15}, "dip_in_reflectance": {"wavelength_nm": 420, "reflectance_percent": 38}, "interband_ε2": {"0.5 eV": 13, "0.75 eV": 13, "1 eV": 12, "1.25 eV": 15, "1.5 eV": 18, "2 eV": 15, "3 eV": 10, "5 eV": 6.7}, "colour_CIELAB": {"L*": 73, "a*": -2, "b*": 5, "C*": 5}, "sunlight_absorbed_by_an_opaque_piece_percent": 55, "daylight_through_a_10_nm_film_percent": 32, "width_of_hyperbolic_range_eV": 0.19, "absorption_of_a_small_sphere_in_water_um2_per_um3": {"400 to 700 nm": 16, "700 to 1350 nm": 5.0}, "mean_interband_ε2_from_800_to_2500_nm": 14}, "ground_state": {"method": "r²SCAN", "program": "dft", "energy_above_hull_meV_per_atom": 90, "magnetic_order": "none"}, "notes_on_the_results": {"notes": ["The free electrons' plasma energy is 2.58 eV (3.8 along a, 1.2 along b and 2.0 along c). The plasmon is given for light polarised along a, where the crystal conducts best. That polarisation's ε₁ first rises through zero at 0.92 eV, but with an ε₂ of 12 that is too damped to count as a plasmon. The lowest zero that is sharp, or has little loss, is the plasmon at 13.27 eV.", "Up to 8 eV, the mean ε₂ of the transitions between bands has a local peak of 18 at 1.6 eV. For light polarised along a, the ε₂ of the transitions between bands is already over 1 at 0.3 eV, the lowest energy that is looked at, so no onset is given. A clear window, in which it stays under 1 just above the plasmon, is looked for only where the plasmon lies under 5 eV.", "At 633 nm, by axis, ε is 2.5 + 14i along a, 11 + 9.4i along b and 2.5 + 22i along c. Depending on the polarisation, it reflects 44% along a, 37% along b and 53% along c, a contrast of 17 points by the unrounded values.", "The absorption of a small sphere of it in water has no strong, clear peak between 0.5 and 5 eV, but rises to 63 μm² per μm³ by 5 eV. The sphere's plasmon needs ε₁ near −3.5 and a small ε₂.", "From 0.36 eV to 0.55 eV the crystal is hyperbolic: ε₁ is negative for one polarisation and positive for another, and in both larger in size than ε₂. The loss matters least at 0.44 eV, where ε is −57 + 30i along a, 14 + 11i along b and 3.0 + 22i along c. Its lower end is set by the positive ε₁, and just beyond it ε is 10 + 11i along b. Its upper end is set by the positive ε₁, and just beyond it ε is 13 + 13i along b."]}, "run_times": {"this_property": ["r²SCAN single point with independent-particle optics (14 atoms, 160 k-points, 40-point k-mesh for the optics, 227 bands, k·p interpolation between the k-points): 2.0 min on 4 vCPUs (AMD EPYC)."]}}